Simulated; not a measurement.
{"formula": "PtTe2", "space_group": "P-3m1", "property": "phonon spectrum", "method": {"name": "harmonic phonons by finite displacements in r²SCAN+rVV10", "program": "The DFT code for the forces and phonopy 4.13 for the interpolation, with our own scripts for the force constants and sums", "known_error": "In our tests on crystals that r²SCAN makes metals without moments, the entropy at 298 K was typically 2% from the measured one and at worst 13% too low (13 crystals), the highest optical frequency at Γ, without any longitudinal shift, typically 4% and at worst 14% (14), and the zone's boundary wasn't tested."}, "notes": ["The force constants are from frozen waves at 4 distinct wavevectors, on a superlattice that is at least 8 Å across.", "The electrons are smeared by 0.15 eV, which weakens any anomaly that comes from the Fermi surface.", "The sums over the modes are given whether or not the crystal survives to each temperature, and leave out anharmonicity, thermal expansion and the electrons' part.", "The k-points can move a metal's low modes far: in our tests a denser mesh raised one by half in one metal, and made a large imaginary one real in another.", "An instability that the Fermi surface causes between the calculated wavevectors could be missed, as could a weak one to a uniform strain.", "The Debye temperature is that of a Debye spectrum with the same mean frequency, and can lie far from the usual one, which rests on the sound waves.", "The dispersion's lines are in the reciprocal axes of the conventional cell, and run from Γ up to the wave that doubles the primitive cell. A point with * is interpolated, which is least sure for the lowest branches, and can make a real mode imaginary. On a superlattice under 10 Å across, a low mode with * can be off by half or more, as one was in our test of HfVGe.", "The values leave out spin–orbit coupling."], "caution": "Some of these results are doubtful; see the notes after them.", "structure": {"cell": {"a": 4.041, "c": 5.301}, "sites": [["Pt", "1a", 0, 0, 0], ["Te", "2d", "1/3", "2/3", 0.2569]], "relaxed_in": "r²SCAN+rVV10", "starting_structure": "a measured one from the Crystallography Open Database"}, "values": {"has_imaginary_modes": false, "highest_frequency_cm-1": 175, "optical_frequencies_at_gamma_cm-1": [110, 110, 154, 165, 170, 170], "frequencies_at_zone_boundary_cm-1": {"A": [35, 35, 44, 124, 124, 151, 170, 175, 175], "L": [68, 70, 104, 107, 127, 155, 156, 167, 168], "M": [82, 84, 103, 117, 117, 153, 154, 166, 173]}, "dispersion_cm-1": {"(ζ, 0, 0)": {"ζ = 0": [0, 0, 0, 110, 110, 154, 165, 170, 170], "ζ = 1/8*": [16, 27, 43, 113, 117, 151, 163, 170, 170], "ζ = 1/4*": [41, 52, 81, 118, 126, 146, 159, 169, 170], "ζ = 3/8*": [67, 73, 104, 119, 121, 144, 161, 165, 172], "ζ = 1/2": [82, 84, 103, 117, 117, 153, 154, 166, 173]}, "(ζ, ζ, 0)": {"ζ = 0": [0, 0, 0, 110, 110, 154, 165, 170, 170], "ζ = 1/6*": [48, 62, 89, 124, 124, 144, 158, 167, 171], "ζ = 1/4*": [73, 90, 107, 114, 124, 148, 159, 163, 172], "ζ = 1/3*": [81, 108, 108, 113, 113, 152, 160, 167, 167], "ζ = 1/2": [82, 84, 103, 117, 117, 153, 154, 166, 173]}, "(0, 0, ζ)": {"ζ = 0": [0, 0, 0, 110, 110, 154, 165, 170, 170], "ζ = 1/8*": [14, 14, 17, 112, 112, 153, 166, 171, 171], "ζ = 1/4*": [25, 25, 31, 117, 117, 152, 168, 173, 173], "ζ = 3/8*": [32, 32, 41, 122, 122, 151, 169, 175, 175], "ζ = 1/2": [35, 35, 44, 124, 124, 151, 170, 175, 175]}}, "density_of_states": {"bin_width_cm-1": 10, "percent_of_modes": [0, 0, 1, 2, 3, 4, 5, 6, 3, 3, 7, 10, 9, 2, 9, 8, 18, 10]}, "mean_frequency_cm-1": 123, "mean_frequency_by_element_cm-1": {"Pt": 121, "Te": 123}, "debye_temperature_of_the_mean_frequency_K": 235, "widest_gap_cm-1": 0, "zero_point_energy_meV_per_atom": 22.8, "vibrational_free_energy_meV_per_atom": {"50 K": 22, "100 K": 16, "200 K": -9, "298 K": -46, "600 K": -202, "1000 K": -469}, "vibrational_entropy_J_per_K_mol_atoms": {"50 K": 5.7, "100 K": 16.1, "200 K": 31.0, "298 K": 40.5, "600 K": 57.6, "1000 K": 70.3}, "isochoric_heat_capacity_J_per_K_mol_atoms": {"50 K": 10.4, "100 K": 19.1, "200 K": 23.2, "298 K": 24.2, "600 K": 24.7, "1000 K": 24.9}, "isochoric_specific_heat_at_298_K_J_per_g_K": 0.161, "mean_on_site_force_constant_N_per_m": {"Pt": 195, "Te": 126}, "rms_displacement_along_one_axis_at_298_K_Å": {"Pt": 0.081, "Te": 0.087}, "rms_displacement_along_one_axis_at_0_K_Å": {"Pt": 0.03, "Te": 0.036}, "rms_displacement_by_axis_at_298_K_Å": {"Pt": {"c": 0.096, "perpendicular to c": 0.072}, "Te": {"c": 0.097, "perpendicular to c": 0.082}}}, "measured": ["The measured heat capacity is 25.04 J/(K·mol of atoms), at 298.15 K, by relaxation and adiabatic calorimetry (Chareev et al., 2023).", "The measured standard entropy is 40.5 J/(K·mol of atoms), at 298.15 K, by relaxation and adiabatic calorimetry (Chareev et al., 2023).", "A measured heat capacity is at constant pressure, and so tends to lie above one at constant volume. It also includes any share of the spins and of the conduction electrons.", "A measured entropy includes any share of the spins and of the conduction electrons, and what expansion adds, which a value at a fixed volume leaves out.", "Measured: heat capacity 75.4 J/(mol K) (moncheite, 298 K).", "Measured: heat capacity 75.51 J/(mol K) (301 K).", "Measured: heat capacity 75.4 J/(mol K), or 25.1 J/(K·mol of atoms) (moncheite, 298 K).", "Measured: standard entropy 120.9 J/(mol K) (single crystal, 298 K).", "Measured: standard entropy 120.9 J/(mol K), or 40.3 J/(K·mol of atoms) (single crystal, 298 K).", "Measured: standard entropy 122 J/(mol K), or 40.5 J/(K·mol of atoms) (298.15 K, relaxation and adiabatic calorimetry from 2 K)."], "ground_state": {"method": "r²SCAN+rVV10", "program": "dft", "energy_above_hull_meV_per_atom": 0, "magnetic_order": "none"}, "notes_on_the_results": {"notes": ["The zone's boundary is listed only where a wave doubles the cell. The softest mode there has 53% of its kinetic energy on Te and 47% on Pt, and moves the atoms mostly perpendicular to c.", "The spectrum has no gap wider than 6 cm⁻¹.", "The displacements are rough, since they rest on long waves that slide layers, chains or molecules past one another."]}, "run_times": {"this_property": ["r²SCAN+rVV10 single point (3 atoms, 2,304 k-points): 9 s on 4 vCPUs (AMD EPYC).", "r²SCAN+rVV10 single point, 15 runs: from 18 s (3 atoms, 2,304 k-points) to 1.7 min (6 atoms, 1,152 k-points) on 16 vCPUs, summing to 10 min.", "phonopy, phonon spectrum and thermal properties from given force constants (3 atoms): 2 s on 4 vCPUs (AMD EPYC).", "phonopy, phonon density of states from given force constants (3 atoms): 2 s on 4 vCPUs (AMD EPYC).", "phonopy, phonon dispersion from given force constants (3 atoms): 1 s on 4 vCPUs (AMD EPYC).", "Together these used 2.8 vCPU-hours."]}}